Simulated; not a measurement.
{"formula": "Ba2Pt5Si4", "space_group": "C2/m", "property": "optical response and colour of a metal", "method": {"name": "r²SCAN", "program": "dft", "known_error": "In our tests on 21 metals, its reflectance near 633 nm missed the measured one by 4 percentage points in the median, but by 19 to 28 in copper, TiN and AuAl₂, and in an earlier test by 38 in VN."}, "notes": ["The spectrum is that of independent particles, without local fields or spin–orbit coupling. The free electrons' damping isn't calculated, but taken as 0.1 eV. The transitions between bands are smeared by 0.1 eV, and their lifetimes, which would smooth peaks and dips, are left out.", "A reflectance is a flat surface's at normal incidence, and the colour is that of its mirror reflection in daylight. They and ε are means over polarisations. The film is free-standing and has that mean ε, and the sunlight is AM1.5G. The sphere is far smaller than the wavelength, and a value for a range is a mean over photon energy.", "The lowest plasmon is taken as the first energy at which ε₁ rises through zero with an ε₂ under 2, or under 5 if that zero is sharp. The strongest peak of energy loss can lie far higher. Over 8 eV ε₁ often grazes zero, so the plasmon can be many eV wide, and another zero could have counted. Its energy hasn't been tested against measurement."], "structure": {"cell": {"a": 10.599, "b": 7.079, "c": 7.521, "beta": 124.65}, "sites": [["Ba", "4i", 0.4216, 0, 0.1515], ["Pt", "2a", 0, 0, 0], ["Pt", "8j", 0.1665, 0.1991, 0.5858], ["Si", "4i", 0.0495, 0, 0.7194], ["Si", "4i", 0.2243, 0, 0.3639]], "relaxed_in": "r²SCAN", "starting_structure": "a calculated one from the Alexandria database"}, "values": {"unscreened_plasma_energy_of_free_electrons_eV": 3.21, "least_unscreened_plasma_energy_over_polarisations_eV": 3.13, "polarisation_of_plasmon_and_onset": "none, as they are those of the mean ε", "lowest_plasmon_eV": 12.68, "interband_onset_eV": null, "reflectance_percent": {"450 nm": 39, "550 nm": 42, "633 nm": 45, "650 nm": 45}, "permittivity_at_633_nm": {"ε1": 3.2, "ε2": 14}, "interband_ε2": {"0.5 eV": 29, "0.75 eV": 33, "1 eV": 23, "1.25 eV": 16, "1.5 eV": 14, "2 eV": 14, "3 eV": 10, "5 eV": 6.5}, "colour_CIELAB": {"L*": 71, "a*": 2, "b*": 4, "C*": 4}, "sunlight_absorbed_by_an_opaque_piece_percent": 52, "daylight_through_a_10_nm_film_percent": 35, "width_of_hyperbolic_range_eV": 0.0, "absorption_of_a_small_sphere_in_water_um2_per_um3": {"400 to 700 nm": 18, "700 to 1350 nm": 8.0}, "mean_interband_ε2_from_800_to_2500_nm": 23}, "ground_state": {"method": "r²SCAN", "program": "dft", "energy_above_hull_meV_per_atom": 101, "magnetic_order": "none"}, "notes_on_the_results": {"notes": ["The free electrons' plasma energy is 3.21 eV (3.4 along c, 3.1 along b and 3.1 perpendicular to the bc plane). The mean ε₁ first rises through zero at 1.31 eV, but with an ε₂ of 16 that is too damped to count as a plasmon. The lowest zero that is sharp, or has little loss, is the plasmon at 12.68 eV.", "The mean ε₂ of the transitions between bands is already over 1 at 0.3 eV, the lowest energy that is looked at, so no onset is given. A clear window, in which it stays under 1 just above the plasmon, is looked for only where the plasmon lies under 5 eV.", "At 633 nm, by axis, ε is −0.59 + 9.4i nearly perpendicular to the ab plane, 2.8 + 14i along b and 7.4 + 18i at 3° from a. Depending on the polarisation, the reflectance runs from 42 to 47%, a contrast of 6 points by the unrounded values.", "The absorption of a small sphere of it in water has no strong, clear peak between 0.5 and 5 eV, but rises to 58 μm² per μm³ by 5 eV. The sphere's plasmon needs ε₁ near −3.5 and a small ε₂.", "From 3.23 eV to 5.49 eV, ε₁ is negative for one polarisation and positive for another, and that is the widest of several such stretches. But to count as hyperbolic it has to be larger in size than ε₂ in both, and no such range is 0.05 eV wide. Within that stretch it comes nearest at 3.40 eV, where ε is −1.5 + 10i along a and 2.5 + 8.5i perpendicular to the ab plane."]}, "run_times": {"this_property": ["r²SCAN single point with independent-particle optics (11 atoms, 252 k-points, 166 bands, k·p interpolation between the k-points): 88 s on 16 vCPUs (Intel Xeon)."]}}